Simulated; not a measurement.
{"formula": "C12H14CoN4O5Se2", "space_group": "P-1", "property": "relaxed structure and formation energy", "method": {"name": "r²SCAN+rVV10", "program": "dft", "known_error": "On molecular and organic crystals with hydrogen in our tests, none with a Hubbard U, it put 14 formation energies 0.1 eV per atom below their measured enthalpies, and made volumes 5% too small, on average. Its competing phases and elements may have used any of our builds. Put on one zero, their energies agreed within 0.13 meV per atom in nine of ten, but about one magnetic run in fifty ended in another state."}, "notes": ["The hull is built from a list of measured and predicted phases of these elements, in the same method. Most of those were relaxed by a learned potential and then loosely by DFT, which in a few left the potential's cell as it was.", "In our tests the cohesive energies of 22 transition metals missed by 0.4 eV per atom on average, and a compound carries its elements' errors in proportion.", "The formation energy leaves out zero-point energy, which matters with so much hydrogen.", "An organic compound can lie far above the hull and still keep, since its bonds change only over high barriers.", "The groups are judged by their atoms' distances, and leave out bonds to metals.", "A label such as C1 counts that element's sites, in the structure's order.", "Our list of phases has no other structure of this formula, so none was compared.", "Its gap is called direct or indirect in the zone of the magnetic cell, which is twice as large as the crystal's primitive cell and folds its bands.", "Without a U, the gap in r²SCAN+rVV10 of a compound with moments on an open d shell can be several times too narrow.", "r²SCAN+rVV10 can choose the wrong magnetic order, or give one to a crystal that really has none."], "values": {"formation_energy_eV_per_atom": -0.225, "energy_above_hull_meV_per_atom": 312, "cohesive_energy_eV_per_atom": 4.67, "band_gap_eV": 1.34, "gap_is_direct": true, "least_direct_gap_eV": 1.34, "density_g_per_cm3": 2.1, "volume_Å3_per_atom": 10.64, "magnetic_order": "antiferromagnetic", "kind_of_order_is_decided_in_this_method": true, "net_moment_μB_per_formula_unit": 0.0, "covalent_groups_of_non_metals_per_formula_unit": {"CNSe": 2, "C10H8N2O2": 1, "H2O": 3}, "dimensions_of_bonding": 1, "is_polar": false, "nearest_neighbours_Å": {"O–H": 0.97, "C–H": 1.08, "C–N": 1.17, "O–N": 1.33, "C–C": 1.37, "C–Se": 1.77, "Co–N": 2.01}, "neighbours": {"Co": "2 N at 2.01 Å and 4 O at 2.09 to 2.14 Å [CoN₂O₄ octahedron, angles 85 to 97°]", "C1 and C12": "1 N at 1.17 to 1.18 Å and 1 Se at 1.77 Å (N–C–Se 177 to 178°)", "C2, C3, C10 and C11": "1 H at 1.08 Å, 1 N at 1.35 Å and 1 C at 1.37 to 1.38 Å (N–C–C 120°)", "C4, C5, C8 and C9": "1 H at 1.08 Å and 2 C at 1.37 to 1.40 Å (C–C–C 121°)", "C6 and C7": "3 C at 1.40 to 1.46 Å", "O1 and O5": "1 N at 1.33 to 1.34 Å and 1 Co at 2.10 to 2.13 Å (N–O–Co 116 to 117°)", "O2 and O4": "2 H at 0.97 to 1.00 Å (104 to 107° apart) and 1 Co at 2.09 to 2.14 Å", "O3": "2 H at 0.98 Å (106° apart)", "N1 and N4": "1 C at 1.17 to 1.18 Å and 1 Co at 2.01 Å (C–N–Co 161 to 162°)", "N2 and N3": "1 O at 1.33 to 1.34 Å and 2 C at 1.35 Å", "H1, H2, H5, H6, H9, H10, H13 and H14": "1 C at 1.08 Å", "H3, H4, H11 and H12": "1 O at 0.98 Å, facing 1 O at 1.82 to 1.89 Å (O–H···O 171 to 175°)", "H7": "1 O at 1.00 Å, facing 1 O at 1.66 Å (O–H···O 169°)", "H8": "1 O at 0.97 Å, facing 1 Se at 2.59 Å (O–H···Se 142°)", "Se1 and Se2": "1 C at 1.77 Å"}, "lowest_mixture_of_other_formulas": [{"formula": "NH4CH2O2N", "space_group": "Ibam", "share_of_atoms": 0.434, "formation_energy_eV_per_atom": -0.731, "structure_is_from": "the Materials Project"}, {"formula": "C", "share_of_atoms": 0.263}, {"formula": "(NH4)2CO3·H2O", "space_group": "Pnma", "share_of_atoms": 0.224, "formation_energy_eV_per_atom": -0.855, "structure_is_from": "OQMD"}, {"formula": "CoSe2", "space_group": "Pnnm", "share_of_atoms": 0.079, "formation_energy_eV_per_atom": -0.363, "structure_is_from": "the Materials Project"}], "energy_above_that_mixture_meV_per_atom": 312}, "structure": {"cell": {"a": 7.154, "b": 9.688, "c": 11.965, "alpha": 83.69, "beta": 79.9, "gamma": 84.03}, "sites": [["Co", "2i", 0.2352, 0.2099, 0.4673], ["C", "2i", 0.0727, 0.7298, 0.3177], ["C", "2i", 0.0961, 0.0694, 0.2094], ["C", "2i", 0.0843, 0.313, 0.2028], ["C", "2i", 0.1586, 0.0745, 0.0937], ["C", "2i", 0.1503, 0.3221, 0.0876], ["C", "2i", 0.1908, 0.2022, 0.0293], ["C", "2i", 0.2651, 0.21, 0.9069], ["C", "2i", 0.2614, 0.3362, 0.8381], ["C", "2i", 0.3433, 0.0909, 0.8532], ["C", "2i", 0.3293, 0.3413, 0.723], ["C", "2i", 0.4069, 0.0994, 0.7376], ["C", "2i", 0.479, 0.748, 0.7632], ["O", "2i", 0.0162, 0.1795, 0.3753], ["O", "2i", 0.1908, 0.4248, 0.4282], ["O", "2i", 0.2656, 0.6091, 0.5577], ["O", "2i", 0.2664, 0.9895, 0.5112], ["O", "2i", 0.4517, 0.228, 0.5619], ["N", "2i", 0.0314, 0.2254, 0.605], ["N", "2i", 0.0623, 0.1877, 0.262], ["N", "2i", 0.3972, 0.2231, 0.6748], ["N", "2i", 0.4343, 0.2151, 0.3261], ["H", "2i", 0.0531, 0.4022, 0.252], ["H", "2i", 0.0734, -0.0254, 0.2647], ["H", "2i", 0.1595, 0.9394, 0.5528], ["H", "2i", 0.1611, 0.6804, 0.5764], ["H", "2i", 0.1835, -0.0239, 0.0561], ["H", "2i", 0.1744, 0.4249, 0.0454], ["H", "2i", 0.2039, 0.4928, 0.4824], ["H", "2i", 0.2565, 0.4636, 0.3553], ["H", "2i", 0.207, 0.4343, 0.8719], ["H", "2i", 0.3558, -0.0115, 0.8993], ["H", "2i", 0.3714, 0.6594, 0.5154], ["H", "2i", 0.3658, 0.9192, 0.4823], ["H", "2i", 0.3279, 0.4362, 0.666], ["H", "2i", 0.4634, 0.0104, 0.6914], ["Se", "2i", 0.232, 0.6684, 0.1989], ["Se", "2i", 0.3519, 0.7001, 0.9006]], "relaxed_in": "r²SCAN+rVV10", "before_relaxation": {"source": "a measured one from the Crystallography Open Database", "space_group": "P-1", "cell": {"a": 7.367, "b": 9.89, "c": 12.009, "alpha": 79, "beta": 80.86, "gamma": 87.8}, "sites": [["Co", "2i", 0.2483, 0.2109, 0.4646], ["C", "2i", 0.0437, 0.7426, 0.3187], ["C", "2i", 0.1106, 0.0855, 0.2178], ["C", "2i", 0.1126, 0.3251, 0.1851], ["C", "2i", 0.1723, 0.0867, 0.1038], ["C", "2i", 0.1802, 0.3305, 0.0706], ["C", "2i", 0.2123, 0.2089, 0.0257], ["C", "2i", 0.2867, 0.2103, 0.9037], ["C", "2i", 0.3107, 0.3315, 0.8231], ["C", "2i", 0.3332, 0.0886, 0.8633], ["C", "2i", 0.3737, 0.33, 0.7093], ["C", "2i", 0.3965, 0.0906, 0.7487], ["C", "2i", 0.4612, 0.7464, 0.7661], ["O", "2i", 0.0301, 0.2011, 0.371], ["O", "2i", 0.239, 0.4262, 0.4268], ["O", "2i", 0.2487, 0.6072, 0.5655], ["O", "2i", 0.2518, 0.9892, 0.5028], ["O", "2i", 0.4658, 0.2088, 0.5602], ["N", "2i", 0.0504, 0.2215, 0.6044], ["N", "2i", 0.0832, 0.2049, 0.2568], ["N", "2i", 0.4136, 0.2107, 0.6738], ["N", "2i", 0.4466, 0.2201, 0.3228], ["H", "2i", 0.0873, 0.4066, 0.2127], ["H", "2i", 0.0877, 0.0021, 0.2684], ["H", "2i", 0.154, 0.946, 0.536], ["H", "2i", 0.155, 0.671, 0.574], ["H", "2i", 0.1878, 0.0036, 0.078], ["H", "2i", 0.2048, 0.4154, 0.0225], ["H", "2i", 0.224, 0.474, 0.48], ["H", "2i", 0.262, 0.473, 0.3592], ["H", "2i", 0.2835, 0.4153, 0.8465], ["H", "2i", 0.3213, 0.0048, 0.9144], ["H", "2i", 0.341, 0.665, 0.53], ["H", "2i", 0.342, 0.94, 0.481], ["H", "2i", 0.3888, 0.4125, 0.6567], ["H", "2i", 0.4274, 0.0084, 0.7231], ["Se", "2i", 0.1935, 0.6951, 0.1983], ["Se", "2i", 0.3173, 0.7042, 0.9036]]}}, "measured": ["Measured at 150 K: a = 7.367 Å, b = 9.890 Å, c = 12.009 Å, α = 79.00°, β = 80.86° and γ = 87.80° (Jana et al., Crystal Growth & Design, 2007; COD 4504474). The relaxed volume is 4.7% smaller. In the measured cell, the relaxed fractional coordinates put the farthest atom 0.64 Å from its measured place."], "notes_on_the_results": {"notes": ["DFT reaches this structure both by itself and after a learned potential has taken the relaxation's first steps. No distortion of lower symmetry was looked for, except any that an order of spins or orbitals brings, so the crystal may be unstable against one.", "The strongest bonds, judged by their lengths, form chains and separate H₂O groups, and the shortest contact between those is O–H at 1.66 Å. Between atoms other than H it is O–O at 2.64 Å.", "The formation energy is relative to ferromagnetic fcc Co (lower in r²SCAN+rVV10 than its usual form), graphite, O₂ molecules, N₂ molecules, H₂ molecules and trigonal Se."]}, "run_times": {"relaxation_and_ground_state": ["The learned potential PET-OMat, first guess at the structure, which DFT may not use (76 atoms): 48 s on 4 vCPUs (AMD EPYC).", "r²SCAN+rVV10 single point, 29 runs: from 6 s (76 atoms, 8 k-points, light settings) to 2.2 min (152 atoms, 24 k-points, spin-polarised, light settings) on 16 vCPUs (AMD EPYC), summing to 20 min.", "r²SCAN+rVV10 relaxation, 12 runs: from 21 s (76 atoms, 12 k-points, spin-polarised, 2 steps) to 6.7 min (152 atoms, 8 k-points, spin-polarised, 14 steps) on 16 vCPUs (AMD EPYC), summing to 21 min.", "r²SCAN+rVV10 single point with band energies, 3 runs (152 atoms, 30 k-points, spin-polarised): from 4.1 min (bands at 15 k-points) to 5.7 min (bands at 45 k-points) on 16 vCPUs (AMD EPYC), summing to 15 min.", "Together these used 15 vCPU-hours."]}}